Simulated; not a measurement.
{"formula": "BiSiSe3", "space_group": "R-3", "property": "Seebeck coefficient against doping and temperature", "of": {"carriers": "holes"}, "method": {"name": "Boltzmann equation at a constant relaxation time, on r²SCAN's bands with spin–orbit coupling and without rVV10", "program": "The DFT code and BoltzTraP2 26.3.1", "known_error": "In our tests on 18 doped crystals with gaps under 1 eV in r²SCAN, it missed 76 measured coefficients by 24 μV/K in the median, and nine in ten by under 100."}, "notes": ["BoltzTraP2 interpolated the bands from 114 k-points that symmetry leaves distinct, and misses further points near the edges by about 1 meV.", "The undoped values hang on the gap, and the coefficient above all on the assumption that electrons and holes have the same relaxation time. At 300 K they hold only for a perfect crystal, since a real one's defects can outnumber so few carriers. At 300 K the coefficient can be tens of μV/K off, since the sums count no state over 18 kT from the Fermi level.", "Each mass is that of one parabolic band with as many holes and the same conductivity or Seebeck coefficient. Those are of the holes alone, and count the undoped crystal's own among them.", "The values without an axis are for grains of all orientations side by side.", "While one sign of carrier conducts, the coefficient depends on how the relaxation time changes with energy, and not on its length. The second set of values has scattering in proportion to the density of states, which in doped crystals missed measurements by more, nearly always falling short, and sometimes had the wrong sign.", "Doping only moves the Fermi level in the static crystal's bands, which is crude at 10²¹ per cm³. Phonon drag and polarons are left out, and whether the crystal can be so doped or so heated isn't calculated.", "The remaining notes are on the crystal's structure and ground state.", "The ground state's two gaps alone don't show whether spin–orbit coupling has inverted the bands.", "Without spin–orbit coupling, the gap in r²SCAN+rVV10 of a compound of Pb, Bi or Po can be far wider than the real one, as it is in PbTe and Bi₂Te₃.", "With spin–orbit coupling a gap in r²SCAN+rVV10 is usually too narrow, unless the bands are inverted, so it needn't be nearer the real one than the gap without."], "caution": "Some of these results are doubtful; see the notes after them.", "values": {"net_doping_per_cm3": [1e+18, 1e+19, 1e+20, 1e+21], "seebeck_coefficient_microvolt_per_K": {"300 K": [403, 216, 83, 29], "600 K": [487, 320, 152, 57], "900 K": [103, 358, 206, 79]}, "seebeck_coefficient_with_scattering_by_density_of_states_microvolt_per_K": {"300 K": [334, 153, 41, 7], "600 K": [379, 245, 88, 12], "900 K": [-76, 252, 129, 19]}, "seebeck_coefficient_by_axis_microvolt_per_K": {"a": {"300 K": [410, 225, 93, 33], "600 K": [480, 335, 166, 64], "900 K": [-33, 356, 222, 89]}, "c": {"300 K": [397, 209, 73, 24], "600 K": [494, 305, 136, 44], "900 K": [399, 361, 186, 60]}}, "conductivity_over_relaxation_time_1e18_per_ohm_m_s": {"300 K": [0.058, 0.56, 4.8, 37], "600 K": [0.052, 0.5, 4.6, 36], "900 K": [0.16, 0.48, 4.3, 34]}, "conductivity_over_relaxation_time_by_axis_1e18_per_ohm_m_s": {"a": {"300 K": [0.039, 0.38, 3.6, 35], "600 K": [0.039, 0.37, 3.6, 35], "900 K": [0.16, 0.39, 3.6, 33]}, "c": {"300 K": [0.097, 0.93, 7.1, 39], "600 K": [0.079, 0.76, 6.5, 38], "900 K": [0.15, 0.66, 5.8, 35]}}, "undoped_seebeck_coefficient_microvolt_per_K": {"300 K": -324, "600 K": -136, "900 K": -39}, "undoped_seebeck_coefficient_with_scattering_by_density_of_states_microvolt_per_K": {"300 K": -669, "600 K": -321, "900 K": -168}, "undoped_seebeck_coefficient_by_axis_microvolt_per_K": {"a": {"300 K": -616, "600 K": -310, "900 K": -171}, "c": {"300 K": 480, "600 K": 390, "900 K": 350}}, "undoped_conductivity_over_relaxation_time_1e18_per_ohm_m_s": {"300 K": 3e-05, "600 K": 0.015, "900 K": 0.16}, "undoped_conductivity_over_relaxation_time_by_axis_1e18_per_ohm_m_s": {"a": {"300 K": 3.3e-05, "600 K": 0.017, "900 K": 0.17}, "c": {"300 K": 2.4e-05, "600 K": 0.011, "900 K": 0.12}}, "undoped_carriers_of_each_sign_per_cm3": {"300 K": 170000000000000.0, "600 K": 1.1e+17, "900 K": 1.5e+18}, "fermi_level_below_the_valence_band_top_eV": {"300 K": [-0.05, 0.01, 0.13, 0.45], "600 K": [-0.17, -0.05, 0.11, 0.44], "900 K": [-0.26, -0.14, 0.07, 0.42]}, "conductivity_mass_in_electron_masses": {"300 K": [0.48, 0.5, 0.59, 0.77], "600 K": [0.56, 0.56, 0.61, 0.79], "900 K": [0.61, 0.62, 0.65, 0.83]}, "seebeck_mass_in_electron_masses": {"300 K": [0.49, 0.51, 0.62, 0.98], "600 K": [0.59, 0.6, 0.67, 0.96], "900 K": [0.67, 0.68, 0.73, 0.92]}, "highest_power_factor_over_relaxation_time_1e10_W_per_m_K2_s": {"300 K": 3.3, "600 K": 12, "900 K": 23}, "doping_at_that_power_factor_per_cm3": {"300 K": 7e+19, "600 K": 6e+20, "900 K": 5e+20}, "seebeck_coefficient_at_that_power_factor_microvolt_per_K": {"300 K": 99, "600 K": 73, "900 K": 111}, "with_a_coefficient_of_at_least_100_microvolt_per_K": {"highest_power_factor_over_relaxation_time_1e10_W_per_m_K2_s": {"300 K": 3.3, "600 K": 12}, "doping_at_that_power_factor_per_cm3": {"300 K": 7e+19, "600 K": 3e+20}, "seebeck_coefficient_at_that_power_factor_microvolt_per_K": {"300 K": 101, "600 K": 101}}, "gap_of_these_bands_eV": 0.53}, "structure": {"cell": {"a": 6.797, "c": 20.546}, "sites": [["Bi", "6c", 0, 0, 0.1671], ["Si", "6c", 0, 0, 0.4442], ["Se", "18f", 0.0018, 0.3207, 0.5908]], "relaxed_in": "r²SCAN+rVV10", "starting_structure": "a guess, made by putting other elements into another crystal's structure, and relaxing or resizing it with learned potentials"}, "ground_state": {"method": "r²SCAN+rVV10", "program": "dft", "energy_above_hull_meV_per_atom": 0, "magnetic_order": "none"}, "notes_on_the_results": {"notes": ["The undoped crystal's own electrons and holes change the coefficient by 10 μV/K or more up to 10¹⁸ per cm³ at 600 K and up to 10¹⁹ at 900 K, and the second set's often at heavier doping and lower temperature too. Those values hang on the gap, and on giving electrons and holes the same relaxation time. r²SCAN usually makes a gap too narrow. HSE06 gives these bands a gap of 0.72 eV.", "The bands have a gap of 0.53 eV, against a gap of 1.07 eV without spin–orbit coupling.", "Within 0.3 eV of their top, the valence bands have maxima at the zone-boundary point k = (0, 0, 1.5) (one valley). Here k is in the reciprocal axes of the conventional cell. Valleys with a barrier of under 15 meV between them count as one.", "The highest power factor is sought among the dopings of 10¹⁷ to 10²¹ per cm³ that give the coefficient the carriers' own sign, and leave the Fermi level within 0.5 eV of the gap. At 300 and 600 K its coefficient is under 100 μV/K in size, so the carriers' own conduction of heat would leave a poor thermoelectric."]}, "run_times": {"this_property": ["r²SCAN single point, 2 runs (10 atoms): 10 s (50 k-points) and 22 s (196 k-points) on 4 vCPUs (Intel Xeon).", "r²SCAN single point with band energies, 2 runs (10 atoms, 50 k-points): 9 s (bands at 3 k-points) and 19 s (bands at 36 k-points) on 4 vCPUs.", "r²SCAN+SOC single point with band energies, 3 runs (10 atoms, 50 k-points): from 16 s (bands at 28 k-points) to 29 s (bands at 79 k-points) on 16 vCPUs (AMD EPYC), summing to 62 s.", "BoltzTraP2, band interpolation and Boltzmann transport (10 atoms, 5 bands, 114 irreducible k-points): 3 s on 4 vCPUs (AMD EPYC).", "BoltzTraP2, band interpolation and search for valleys (10 atoms, 5 bands, 114 irreducible k-points): 2 s on 4 vCPUs (AMD EPYC).", "Together these used 21 vCPU-minutes."]}}